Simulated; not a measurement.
{"reaction": "Ga(OtBu)3 + HF → GaF(OtBu)2 + tBuOH", "what": "Exchange of OtBu in tris(tert-butoxo)gallium with HF, in the gas", "ligands": {"OtBu": "tert-butoxo"}, "about": "Each species is calculated as one uncharged molecule in vacuum, in its lowest form found, whatever its form in a real solid, liquid or vapour. Molecules are chosen to fill series, and some have never been made.", "series": ["Exchange of OtBu in M(OtBu)3 with HF, in the gas", "Exchange of X in GaX3 with HF, in the gas", "Exchange of OtBu in Ga(OtBu)3 with a co-reactant, in the gas"], "method": {"program": "The DFT code, in Gaussian basis sets, with all electrons and scalar relativity (X2C).", "structures": "Shapes, conformers and spins were searched with the learned potential OrbMol-v2. The lowest few of each spin were then relaxed in PBE0-D3(BJ), which also gave the harmonic vibrations. That used x2c-TZVPPall on C and H, and the energies' basis on other atoms.", "energies": "Single points on those structures, each with a search for lower electronic states, in x2c-TZVPPall (quadruple zeta from K on) with added diffuse functions, and with no counterpoise correction. Open shells are unrestricted, and so is a singlet where that lowers it. Each species has the spin that is lowest in ωB97M-V, which is the main method. ωB97M(2) is a double hybrid.", "CCSD(T)": "On restricted Hartree–Fock orbitals, in x2c-TZVPPall, plus MP2's change on going to x2c-QZVPPall with added diffuse functions. Hf to Hg instead have cc-pwCVTZ-PP and cc-pwCVQZ-PP, with core potentials. The valence is correlated, with any shells just under it, and the rest is frozen. It isn't extrapolated to a complete basis.", "thermal_terms": "An ideal gas at 1 bar, of rigid rotors with PBE0-D3(BJ)'s unscaled harmonic vibrations. The entropy of modes under about 100 cm⁻¹ is damped by Grimme's formula. Only one conformer counts, so entropies and free energies of floppy molecules are rough. All the methods share these terms, and the spin–orbit shift.", "charges_and_bond_orders": "Intrinsic charges and spin populations come from the DFT code's own form of intrinsic atomic orbitals, and bond orders are Wiberg–Mayer indices in similar orbitals.", "spin_orbit_coupling": "Only degenerate radicals' first-order lowering is counted, from their PBE0 orbitals, or for a free atom from the DFT code's built-in PBE atom."}, "check_against_measurements": "This reaction counts as unchecked, as the check had too few cases like it. On 30 measured exchange enthalpies (nearly all the mean, per ligand, of replacing all of a centre's halides, methyls or hydrides with HF or water), ωB97M-V is off by a mean of 5 kJ/mol (11%), and passes the marks that were set beforehand.", "check_of_the_search": "Of 139 random reactions that were searched again, with 2.5 times the effort and other random starts, 0 of 263 species and 2 of 32 saddles came out over 4 kJ/mol lower. The largest fall in a barrier was 41 kJ/mol (13%). The reaction enthalpies moved by a mean of 0.1 kJ/mol (0.04%). That leaves out 1 whose repeat hadn't ended.", "products_less_reactants": {"enthalpy_at_298_K_kJ_per_mol": {"ωB97M-V": -19.5, "PBE0-D3(BJ)": -20.3, "r²SCAN-D4": -23.4, "ωB97M(2)": -17.4, "CCSD(T)": -12.2}, "agreement": "The 5 values agree on its sign. They span 11 kJ/mol, or 58% of ωB97M-V's.", "its_parts_kJ_per_mol": {"ωB97M-V electronic energy": -22.0, "spin–orbit shift": 0.0, "PBE0-D3(BJ) zero-point energy": 6.6, "heating to 298 K": -4.1}, "PBE0-D3(BJ)_entropy_at_298_K_J_per_mol_K": 56, "ωB97M-V_Gibbs_energy_at_1_bar_kJ_per_mol": {"298 K": -36, "500 K": -49, "700 K": -63}, "D3(BJ)_dispersion's_part_of_PBE0's_value_kJ_per_mol": 13.4}, "species": [{"species": "Ga(OtBu)3", "name": "tris(tert-butoxo)gallium", "formula": "C12H27GaO3", "spin": "singlet", "starts_relaxed": {"by the learned potential": 48, "by DFT, until clearly higher": 1}, "in_PBE0-D3(BJ)": {"bonds_to_the_centre": [{"ligand": "OtBu", "count": 3, "distances_Å": {"Ga–O": 1.768}, "bond_order": 0.86, "relaxed_force_constant_N_per_m": 371, "ligand's_intrinsic_charge_e": -0.39}], "angles_degrees": {"O–Ga–O": [120]}, "centre's_charge_e": {"intrinsic": 1.17, "Bader": 1.86}, "dipole_moment_D": 0.02, "highest_filled_level_eV": -7.66, "orbital_gap_eV": 7.11, "zero_point_energy_kJ_per_mol": 991.3, "entropy_at_298_K_J_per_mol_K": 621, "strongest_harmonic_infrared_bands_[cm⁻¹,km/mol]": [[994, 539], [1217, 428], [1390, 130], [3124, 116], [3135, 246]], "atoms_Å": "Ga 0.000 0.000 0.000; C 1.385 2.645 -1.368; C 1.272 1.339 -2.142; C 0.012 1.332 -2.997; C 2.503 1.123 -3.006; O 1.245 0.238 -1.232; H 2.273 2.629 -0.734; H 0.503 2.796 -0.740; H 1.464 3.497 -2.047; H -0.079 0.380 -3.522; H 0.039 2.132 -3.739; H -0.874 1.480 -2.374; H 2.609 1.924 -3.741; H 3.400 1.101 -2.385; H 2.429 0.172 -3.536; C -1.796 1.069 2.535; C -2.369 1.060 1.125; C -3.250 2.279 0.900; C -3.155 -0.219 0.875; O -1.312 1.173 0.171; H -2.593 1.041 3.281; H -1.208 1.974 2.695; H -1.156 0.197 2.693; H -2.673 3.193 1.053; H -4.095 2.281 1.591; H -3.634 2.282 -0.121; H -4.005 -0.296 1.556; H -2.520 -1.095 1.028; H -3.534 -0.231 -0.149; C 0.732 -3.416 2.089; C 1.083 -2.414 1.000; C 1.063 -3.084 -0.367; C 2.444 -1.789 1.269; O 0.068 -1.412 1.063; H 1.460 -4.229 2.118; H 0.720 -2.924 3.063; H -0.257 -3.840 1.906; H 0.073 -3.501 -0.565; H 1.793 -3.894 -0.416; H 1.307 -2.361 -1.150; H 3.228 -2.549 1.283; H 2.692 -1.063 0.491; H 2.439 -1.284 2.237"}}, {"species": "HF", "name": "hydrogen fluoride", "formula": "HF", "smiles": "F", "spin": "singlet"}, {"species": "GaF(OtBu)2", "name": "bis(tert-butoxo)fluorogallium", "formula": "C8H18FGaO2", "spin": "singlet", "starts_relaxed": {"by the learned potential": 32, "by DFT, until clearly higher": 2}, "in_PBE0-D3(BJ)": {"bonds_to_the_centre": [{"ligand": "F", "count": 1, "distances_Å": {"Ga–F": 1.743}, "bond_order": 0.69, "relaxed_force_constant_N_per_m": 403, "ligand's_intrinsic_charge_e": -0.56}, {"ligand": "OtBu", "count": 2, "distances_Å": {"Ga–O": 1.76}, "bond_order": 0.86, "relaxed_force_constant_N_per_m": 384, "ligand's_intrinsic_charge_e": -0.39}], "angles_degrees": {"F–Ga–O": [115, 120], "O–Ga–O": [125]}, "centre's_charge_e": {"intrinsic": 1.31, "Bader": 1.92}, "dipole_moment_D": 2.47, "highest_filled_level_eV": -7.97, "orbital_gap_eV": 7.01, "zero_point_energy_kJ_per_mol": 666.4, "entropy_at_298_K_J_per_mol_K": 527, "strongest_harmonic_infrared_bands_[cm⁻¹,km/mol]": [[674, 70], [993, 341], [1213, 217], [1392, 91], [3138, 145]], "atoms_Å": "Ga 0.000 0.000 0.000; F 0.639 0.383 -1.576; C -3.421 -2.164 -0.340; C -2.243 -1.428 -0.957; C -2.726 -0.262 -1.806; C -1.390 -2.380 -1.782; O -1.483 -0.936 0.153; H -4.011 -1.483 0.275; H -3.066 -2.979 0.293; H -4.066 -2.580 -1.116; H -3.360 -0.611 -2.623; H -1.879 0.272 -2.246; H -3.305 0.433 -1.196; H -0.539 -1.853 -2.221; H -1.969 -2.816 -2.597; H -1.018 -3.191 -1.154; C -0.796 1.017 2.979; C 0.567 0.396 2.712; C 1.642 1.087 3.534; C 0.543 -1.097 3.007; O 0.939 0.613 1.346; H -1.073 0.916 4.030; H -0.780 2.080 2.729; H -1.568 0.524 2.382; H 2.619 0.657 3.313; H 1.444 0.976 4.601; H 1.673 2.151 3.293; H 1.514 -1.540 2.778; H -0.226 -1.596 2.410; H 0.321 -1.284 4.059"}}, {"species": "tBuOH", "name": "tert-butanol", "formula": "C4H10O", "smiles": "CC(C)(C)O", "spin": "singlet"}], "run_times": ["search over shapes, conformers and spins, with the learned potential OrbMol-v2, 4 runs (2 to 43 atoms): 10 to 667 s each on 4 vCPUs (AMD EPYC).", "PBE0-D3(BJ) relaxations and vibrations, in the DFT code, 2 runs (30 to 43 atoms): 270 to 432 s each on 16 vCPUs (AMD EPYC).", "single points in four functionals, with PBE0's charges and bond orders, in the DFT code, 4 runs (30 to 45 atoms): 147 to 400 s each on 16 vCPUs (AMD EPYC).", "PBE0-D3(BJ) relaxations and vibrations, in the DFT code, 2 runs (2 to 15 atoms): 4 to 30 s each on 4 vCPUs (AMD EPYC).", "single points in four functionals, with PBE0's charges and bond orders, in the DFT code, 3 runs (2 to 15 atoms): 6 to 38 s each on 4 vCPUs (AMD EPYC).", "CCSD(T) in a triple-zeta basis, and MP2 in a quadruple-zeta one, in the DFT code, 2 runs (30 to 43 atoms): 60 to 164 s each on one H200.", "CCSD(T) in a triple-zeta basis, and MP2 in a quadruple-zeta one, in the DFT code (2 atoms): 3 s on 4 vCPUs (AMD EPYC).", "CCSD(T) in a triple-zeta basis, and MP2 in a quadruple-zeta one, in the DFT code (15 atoms): 28 s on 16 vCPUs (AMD EPYC).", "search for the saddle point, with the learned potential OrbMol-v2 (45 atoms): 3,770 s on 4 vCPUs (AMD EPYC).", "PBE0-D3(BJ) saddle search and vibrations, in the DFT code (45 atoms): 438 s on 16 vCPUs (AMD EPYC).", "ωB97M-V saddle search, relaxations and vibrations, in the DFT code (45 atoms): 62 s on one H200."]}